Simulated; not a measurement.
{"formula": "CaPdF5", "space_group": "Immm", "property": "effective masses", "method": {"name": "r²SCAN without spin–orbit coupling or phonons, as the bare bands' conductivity masses, averaged over each edge's carriers at 300 K", "program": "The DFT code and BoltzTraP2 26.3.1", "known_error": "We have no test on magnets, whose masses depend strongly on the functional."}, "notes": ["A carrier's mass is the harmonic mean over directions.", "The distance to the next band is the least at one k-point, among the states within 0.1 eV of the edge.", "The moments are held in their order, which a real crystal may have lost at 300 K. Another order, even of nearly the same energy, can halve or double a heavy mass.", "Values are capped at 50 mₑ. A heavier mass is only rough, and the interpolation's noise can make it far too light.", "The remaining notes are on the crystal's structure and ground state.", "r²SCAN can choose the wrong magnetic order, or give one to a crystal that really has none."], "caution": "Some of these results are doubtful; see the notes after them.", "structure": {"cell": {"a": 4.161, "b": 6.363, "c": 8.238}, "sites": [["Ca", "2a", 0, 0, 0], ["Pd", "2c", 0.5, 0.5, 0], ["F", "2d", 0.5, 0, 0.5], ["F", "4h", 0, 0.3094, 0.5], ["F", "4i", 0, 0, 0.2644]], "relaxed_in": "r²SCAN", "starting_structure": "a calculated one from the Alexandria database"}, "values": {"electron_mass_mₑ": 2.1, "electron_masses_by_direction_mₑ": {"along b": 0.95, "along c": 3.9, "along a": 8.3}, "electron_density_of_states_mass_mₑ": 3.0, "effective_density_of_conduction_states_at_300_K_per_cm3": 1.3e+20, "distance_to_the_next_conduction_band_of_its_spin_eV": 0.27, "hole_mass_mₑ": 0.42, "hole_masses_by_direction_mₑ": {"along a": 0.15, "along b": 3.3, "along c": "over 50"}, "hole_density_of_states_mass_mₑ": 3.6, "effective_density_of_valence_states_at_300_K_per_cm3": 1.7e+20, "distance_to_the_next_valence_band_of_its_spin_eV": 1.5}, "ground_state": {"method": "r²SCAN", "program": "dft", "energy_above_hull_meV_per_atom": 56, "magnetic_order": "antiferromagnetic"}, "notes_on_the_results": {"notes": ["Holes: 0.15 mₑ along a, 3.26 along b and 190 along c, with a harmonic mean of 0.42. Their density-of-states mass, with all bands and valleys, is 3.59 mₑ. At the edge's own wavevector, the next band of its spin lies 1.64 eV lower. Among the states within 0.1 eV of the edge, that vertical distance falls to about 1.50 eV.", "The gap of these bands, 0.47 eV, is well under HSE06's, 2.18, so a light band's mass is probably too light.", "The magnetic cell is twice as large as the crystal's primitive cell. That folds the bands, so the next band can be the same one, brought from another wavevector.", "The remaining notes are on the crystal's structure and ground state.", "Another structure of this formula, one built by analogy with a form of CaNiF₅, in space group C2/c, lies 31 meV per atom below the crystal.", "Without a U, the gap in r²SCAN of a compound with moments on an open d shell can be several times too narrow."]}, "run_times": {"this_property": ["r²SCAN single point with band energies, 6 runs (14 atoms, 192 k-points, spin-polarised): from 13 s (bands at 1 k-point) to 37 s (bands at 320 k-points) on 16 vCPUs (AMD EPYC), summing to 2.5 min.", "BoltzTraP2, band interpolation and Boltzmann transport (14 atoms, 6 bands, 609 irreducible k-points): 11 s on 4 vCPUs (AMD EPYC).", "Together these used 41 vCPU-minutes."]}}